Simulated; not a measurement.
{"material": "amorphous HfO₂ on monolayer MoSe₂", "family": "amorphous insulators on monolayer channels", "design": {"channel": "MoSe2", "host": "Hf", "guest": null, "share": 0.3, "nitrogen": 0}, "what": "one periodic stack of amorphous HfO₂ and monolayer MoSe₂, with two interfaces", "formula": "Hf39Mo12H8O82Se24", "method": "A stack is periodic, with one perfect trigonal prismatic sheet of 12 formula units between the two faces of a film of the insulator. The film was melted and quenched alone by the learned potential PET-MAD, with every mass set to 25 u, and four hydrogens on each face, which extra anions balance (two H₂O in an oxide). Restraints kept it within 21 Å, the anions apart, and each hydrogen on an anion near its face. That potential, with D3's dispersion, laid the sheet on the film and set the stack's height. Then r²SCAN+rVV10 relaxed its atoms for up to about eight steps at Γ, and r²SCAN at one other k-point lined up the sheet and the film's middle by the potentials at their atoms. The insulator's edges are medians over 6 cells of the glass alone, which PET-MAD quenched and r²SCAN relaxed. They are from PBE0 with 1/ε∞ of exact exchange, in one snapshot of PET-MAD's zero-point and 300 K vibrations. The sheet is cut from the 2H crystal, as r²SCAN+rVV10 relaxes that. Its edges are the free sheet's in HSE06, each moved as spin–orbit coupling moves r²SCAN's. The code is our DFT code, but for the crystal, the spin–orbit shifts and the glass's ε∞, which are VASP's.", "check_against_measurements": {"summary": "This method failed its check, against 20 barriers for holes by photoemission on MoS₂ and WS₂ of one or more layers. A change of insulator was 1.31 eV off (root mean square), where 0.5 was allowed and predicting no change gives 1.28. The values were 1.0 eV off, and the worst, one each of TiO₂ and ZnO, 2.5 eV. Three changes of channel on silica were 0.95 eV off, against 0.57. Six conduction edges by internal photoemission were from 0.4 eV too low to 1.4 eV too high. These figures are from before hydrogen was tethered to the anions in the melt. The channel's gap, which the barrier for electrons subtracts, is unchecked, as are the density, the permittivity and the bonds.", "properties": {}}, "caveats": ["The barriers rest on the dipoles of the film's faces, which the potential and the assumed amount of hydrogen set, and the standard errors leave that out. The potential feels no long-range field, and nothing keeps a film unpolarised. So a stack's barriers are for the film's middle, between faces whose own can differ by 2 eV. An insulator that is grown on a sheet may meet it quite differently, and its screening of the sheet's gap isn't included.", "A stack has a gap if r²SCAN gives it over 0.3 eV at its one k-point. The others are averaged in, and the mean is unsound if they are the majority.", "By our own rule, a cell is partly crystallised if its cations' strongest Bragg peak is over half a perfect crystal's. Glassy ones have 0.15 to 0.4 of it, and some lie between.", "The hybrid's gaps of these glasses can miss those of real films by about 2 eV either way. Silica's is 9.9 eV against a measured 8.9 (Afanas'ev and Stesmans, 2000).", "The quick quench leaves defects in some films, such as molecules of water, or silicon with under four anions."], "this_stack": {"electron_barrier_ev": 1.462, "hole_barrier_ev": 2.971, "r2scan_gap_at_one_k_point_ev": 1.991}, "mean_of_all_stacks": {"electron_barrier_ev": 1.911, "hole_barrier_ev": 2.522, "percent_with_a_gap": 100.0}, "partly_crystallised": false, "strongest_bragg_peak_of_the_cations": 0.226, "closest_pair_across_without_hydrogen": {"atoms": "Se–O", "angstrom": 2.92}, "hydrogens_on_no_anion": 0, "quench_ps": 14.1, "structure_from_learned_potential": {"lattice_angstrom": [[11.46, 0.0, 0.0], [-5.73, 9.924, 0.0], [0.0, 0.0, 25.005]], "sites_fractional": [["Mo", 0.1599, 0.6607, 0.0554], ["Se", 0.8282, 0.3288, 0.989], ["Se", 0.8262, 0.3264, 0.1213], ["Mo", 0.3249, 0.9929, 0.056], ["Se", 0.9932, 0.6609, 0.9894], ["Se", 0.9939, 0.6613, 0.1219], ["Mo", 0.1592, 0.1601, 0.0557], ["Se", 0.8271, 0.8259, 0.9886], ["Se", 0.8259, 0.828, 0.1212], ["Mo", 0.3266, 0.4941, 0.0551], ["Se", 0.995, 0.1619, 0.9886], ["Se", 0.9919, 0.1596, 0.1213], ["Mo", 0.4919, 0.8256, 0.0539], ["Se", 0.16, 0.4942, 0.9891], ["Se", 0.16, 0.4941, 0.1214], ["Mo", 0.493, 0.3275, 0.0557], ["Se", 0.1596, 0.994, 0.9895], ["Se", 0.1591, 0.9939, 0.1223], ["Mo", 0.6603, 0.6609, 0.055], ["Se", 0.3267, 0.327, 0.9894], ["Se", 0.3261, 0.3278, 0.1217], ["Mo", 0.8285, 0.9939, 0.054], ["Se", 0.4933, 0.6588, 0.9881], ["Se", 0.4934, 0.6616, 0.1208], ["Mo", 0.6602, 0.1622, 0.0542], ["Se", 0.3249, 0.8272, 0.9888], ["Se", 0.3276, 0.8268, 0.1213], ["Mo", 0.8276, 0.4943, 0.0557], ["Se", 0.4901, 0.1594, 0.9901], ["Se", 0.4939, 0.1606, 0.1214], ["Mo", 0.9932, 0.8278, 0.0557], ["Se", 0.6606, 0.4931, 0.9896], ["Se", 0.6603, 0.4949, 0.1218], ["Mo", 0.9938, 0.3273, 0.0553], ["Se", 0.66, 0.9945, 0.988], ["Se", 0.6602, 0.9944, 0.1179], ["O", 0.1474, 0.2534, 0.7251], ["Hf", 0.1374, 0.8279, 0.7409], ["Hf", 0.3813, 0.7269, 0.3955], ["O", 0.0298, 0.1545, 0.6358], ["O", 0.7695, 0.5729, 0.6583], ["O", 0.6687, 0.5149, 0.4295], ["O", 0.6444, 0.0215, 0.6506], ["O", 0.476, 0.5432, 0.5124], ["O", 0.585, 0.4629, 0.7626], ["O", 0.338, 0.9253, 0.7778], ["Hf", 0.4912, 0.4952, 0.435], ["O", 0.7856, 0.8184, 0.6086], ["Hf", 0.6635, 0.6722, 0.554], ["O", 0.9786, 0.5381, 0.4125], ["O", 0.706, 0.5255, 0.5376], ["Hf", 0.6936, 0.1632, 0.5915], ["Hf", 0.3443, 0.008, 0.6291], ["O", 0.1704, 0.9676, 0.452], ["O", 0.0596, 0.4351, 0.8364], ["Hf", 0.817, 0.5104, 0.4698], ["Hf", 0.6663, 0.3932, 0.8291], ["Hf", 0.4436, 0.4699, 0.8133], ["O", 0.2106, 0.6909, 0.363], ["O", 0.7083, 0.3064, 0.5297], ["Hf", 0.5222, 0.0659, 0.3828], ["O", 0.4336, 0.2853, 0.4784], ["O", 0.5219, 0.7009, 0.5927], ["Hf", 0.2881, 0.1601, 0.4207], ["O", 0.3617, 0.2482, 0.8088], ["Hf", 0.7575, 0.1811, 0.4769], ["Hf", 0.981, 0.2544, 0.6923], ["Hf", 0.4122, 0.787, 0.7719], ["O", 0.2112, 0.0706, 0.6271], ["O", 0.757, 0.8687, 0.3433], ["O", 0.229, 0.8286, 0.6687], ["O", 0.6311, 0.939, 0.2406], ["Hf", 0.1207, 0.7069, 0.5632], ["O", 0.702, 0.1709, 0.3359], ["O", 0.0231, 0.3375, 0.345], ["Hf", 0.0611, 0.233, 0.5285], ["O", 0.9858, 0.9236, 0.2604], ["O", 0.9772, 0.5403, 0.5225], ["Hf", 0.3899, 0.1215, 0.7596], ["Hf", 0.7075, 0.9989, 0.3096], ["O", 0.2685, 0.6563, 0.5922], ["Hf", 0.8717, 0.4763, 0.6756], ["O", 0.0766, 0.7422, 0.8189], ["Hf", 0.2136, 0.6179, 0.6713], ["Hf", 0.9836, 0.8953, 0.4843], ["O", 0.5321, 0.6655, 0.3961], ["O", 0.5244, 0.8947, 0.3516], ["O", 0.9113, 0.1008, 0.3003], ["O", 0.3898, 0.2644, 0.698], ["O", 0.4698, 0.0771, 0.6938], ["O", 0.0295, 0.825, 0.5653], ["O", 0.0024, 0.8663, 0.6863], ["O", 0.0384, 0.5919, 0.6304], ["Hf", 0.7926, 0.9567, 0.7788], ["Hf", 0.6997, 0.8521, 0.4232], ["O", 0.2359, 0.361, 0.8337], ["O", 0.4259, 0.7522, 0.6943], ["Hf", 0.3343, 0.5202, 0.5736], ["Hf", 0.1269, 0.7756, 0.4064], ["O", 0.9675, 0.0743, 0.8169], ["Hf", 0.5413, 0.3296, 0.5447], ["O", 0.6169, 0.0196, 0.5357], ["Hf", 0.6116, 0.8201, 0.657], ["O", 0.9498, 0.644, 0.7305], ["O", 0.8653, 0.1967, 0.5459], ["Hf", 0.1551, 0.1757, 0.7942], ["Hf", 0.2463, 0.2626, 0.6492], ["Hf", 0.9937, 0.5355, 0.7914], ["O", 0.1785, 0.022, 0.7618], ["O", 0.5021, 0.1605, 0.5868], ["O", 0.9876, 0.3001, 0.4547], ["O", 0.2523, 0.5157, 0.4224], ["O", 0.6055, 0.9288, 0.7818], ["O", 0.7627, 0.3266, 0.4275], ["O", 0.8552, 0.4772, 0.3033], ["O", 0.8547, 0.517, 0.8423], ["O", 0.4265, 0.6357, 0.8041], ["O", 0.1986, 0.6734, 0.7525], ["O", 0.7509, 0.7887, 0.4931], ["Hf", 0.572, 0.4444, 0.6809], ["Hf", 0.8698, 0.3673, 0.3573], ["O", 0.6427, 0.2712, 0.8884], ["O", 0.543, 0.1026, 0.4601], ["O", 0.4983, 0.8052, 0.4647], ["O", 0.0476, 0.8378, 0.3542], ["O", 0.8323, 0.1468, 0.7412], ["O", 0.5834, 0.2051, 0.7836], ["Hf", 0.8128, 0.7343, 0.7119], ["O", 0.9964, 0.0312, 0.5407], ["O", 0.1617, 0.4456, 0.5307], ["O", 0.9519, 0.7153, 0.4597], ["O", 0.6087, 0.649, 0.6893], ["O", 0.1313, 0.1367, 0.365], ["O", 0.2403, 0.3027, 0.5709], ["Hf", 0.1007, 0.5139, 0.4683], ["O", 0.3106, 0.8992, 0.5615], ["O", 0.845, 0.2822, 0.6487], ["O", 0.6614, 0.3243, 0.6693], ["Hf", 0.1415, 0.3104, 0.3967], ["O", 0.3527, 0.8953, 0.4184], ["O", 0.2141, 0.7165, 0.4857], ["O", 0.7296, 0.039, 0.4244], ["O", 0.3429, 0.3544, 0.3906], ["Hf", 0.9921, 0.9481, 0.615], ["O", 0.1546, 0.2138, 0.4643], ["O", 0.8184, 0.3834, 0.7508], ["O", 0.9093, 0.9402, 0.4219], ["O", 0.0502, 0.4505, 0.7087], ["O", 0.4014, 0.1327, 0.3683], ["O", 0.4832, 0.4167, 0.6071], ["O", 0.801, 0.787, 0.7858], ["O", 0.7897, 0.9082, 0.7014], ["O", 0.5665, 0.4779, 0.8658], ["Hf", 0.4315, 0.9181, 0.4973], ["Hf", 0.9732, 0.9584, 0.3367], ["Hf", 0.6746, 0.1819, 0.7184], ["O", 0.2668, 0.4631, 0.6517], ["H", 0.9032, 0.5731, 0.2959], ["H", 0.9651, 0.1978, 0.3078], ["H", 0.9698, 0.9685, 0.2314], ["H", 0.6507, 0.9531, 0.203], ["H", 0.0022, 0.7432, 0.8366], ["H", 0.1773, 0.4031, 0.8355], ["H", 0.0068, 0.3861, 0.867], ["H", 0.577, 0.1772, 0.8892]]}, "structure_after_r2scan": {"lattice_angstrom": [[11.46, 0.0, 0.0], [-5.73, 9.924, 0.0], [0.0, 0.0, 25.005]], "sites_fractional": [["Mo", 0.1989, 0.6197, 0.037], ["Se", 0.8666, 0.2867, 0.9704], ["Se", 0.8655, 0.2859, 0.1034], ["Mo", 0.3645, 0.9517, 0.0374], ["Se", 0.0323, 0.6192, 0.9703], ["Se", 0.0322, 0.6199, 0.1033], ["Mo", 0.1992, 0.1195, 0.0369], ["Se", 0.8654, 0.7856, 0.9696], ["Se", 0.8656, 0.7865, 0.1031], ["Mo", 0.3658, 0.4528, 0.0367], ["Se", 0.0333, 0.1201, 0.9701], ["Se", 0.0321, 0.1188, 0.1032], ["Mo", 0.5315, 0.7861, 0.0368], ["Se", 0.1989, 0.4533, 0.9706], ["Se", 0.1991, 0.4527, 0.1033], ["Mo", 0.5324, 0.2863, 0.0368], ["Se", 0.1989, 0.9527, 0.9703], ["Se", 0.1978, 0.9523, 0.1035], ["Mo", 0.699, 0.6201, 0.0367], ["Se", 0.3658, 0.2859, 0.9702], ["Se", 0.3658, 0.2863, 0.1032], ["Mo", 0.8662, 0.9527, 0.0363], ["Se", 0.532, 0.6204, 0.9704], ["Se", 0.5321, 0.6197, 0.1032], ["Mo", 0.699, 0.1199, 0.0366], ["Se", 0.3648, 0.786, 0.9702], ["Se", 0.3653, 0.7856, 0.1037], ["Mo", 0.8659, 0.4529, 0.037], ["Se", 0.5296, 0.1173, 0.9714], ["Se", 0.5323, 0.1194, 0.1034], ["Mo", 0.0317, 0.786, 0.0366], ["Se", 0.6999, 0.4536, 0.9712], ["Se", 0.6991, 0.4533, 0.1034], ["Mo", 0.0324, 0.2859, 0.037], ["Se", 0.6987, 0.9529, 0.97], ["Se", 0.6993, 0.9529, 0.1026], ["O", 0.1273, 0.2627, 0.7339], ["Hf", 0.1234, 0.84, 0.7451], ["Hf", 0.3738, 0.7411, 0.3991], ["O", 0.0085, 0.1595, 0.6449], ["O", 0.7572, 0.5872, 0.6647], ["O", 0.6593, 0.5285, 0.4347], ["O", 0.6261, 0.0341, 0.656], ["O", 0.4649, 0.5581, 0.5167], ["O", 0.5763, 0.4747, 0.7662], ["O", 0.3243, 0.9358, 0.7802], ["Hf", 0.4811, 0.5083, 0.4402], ["O", 0.7717, 0.8302, 0.6157], ["Hf", 0.6513, 0.6823, 0.561], ["O", 0.9732, 0.5535, 0.4176], ["O", 0.6993, 0.5401, 0.5419], ["Hf", 0.6821, 0.1778, 0.5958], ["Hf", 0.3279, 0.0193, 0.6324], ["O", 0.1632, 0.9818, 0.4591], ["O", 0.042, 0.4388, 0.8408], ["Hf", 0.8085, 0.5252, 0.4753], ["Hf", 0.669, 0.4054, 0.829], ["Hf", 0.4339, 0.4723, 0.8196], ["O", 0.2032, 0.7048, 0.3672], ["O", 0.6969, 0.3187, 0.535], ["Hf", 0.51, 0.0783, 0.3858], ["O", 0.4237, 0.2992, 0.4834], ["O", 0.5092, 0.7144, 0.5981], ["Hf", 0.2779, 0.1725, 0.426], ["O", 0.3466, 0.2582, 0.8119], ["Hf", 0.7487, 0.194, 0.4816], ["Hf", 0.9591, 0.2599, 0.7015], ["Hf", 0.3944, 0.7894, 0.7797], ["O", 0.1946, 0.0809, 0.6336], ["O", 0.7465, 0.883, 0.3488], ["O", 0.2126, 0.8403, 0.6722], ["O", 0.6449, 0.9764, 0.2409], ["Hf", 0.1109, 0.7175, 0.5694], ["O", 0.6946, 0.1833, 0.3426], ["O", 0.0145, 0.3535, 0.3512], ["Hf", 0.0508, 0.246, 0.5337], ["O", 0.9659, 0.9274, 0.2676], ["O", 0.9695, 0.5523, 0.528], ["Hf", 0.373, 0.13, 0.764], ["Hf", 0.7002, 0.0134, 0.3135], ["O", 0.2563, 0.6656, 0.5985], ["Hf", 0.8581, 0.4893, 0.6814], ["O", 0.0739, 0.757, 0.8238], ["Hf", 0.1997, 0.624, 0.6773], ["Hf", 0.9764, 0.9078, 0.4907], ["O", 0.5236, 0.6786, 0.4012], ["O", 0.515, 0.9087, 0.3543], ["O", 0.9049, 0.1158, 0.3095], ["O", 0.3751, 0.2821, 0.7014], ["O", 0.4507, 0.0916, 0.6966], ["O", 0.0176, 0.8356, 0.5715], ["O", 0.9846, 0.8785, 0.6929], ["O", 0.0257, 0.6, 0.6363], ["Hf", 0.7717, 0.9633, 0.7878], ["Hf", 0.6912, 0.8629, 0.4294], ["O", 0.2241, 0.3681, 0.8421], ["O", 0.4123, 0.7628, 0.7015], ["Hf", 0.3255, 0.5304, 0.58], ["Hf", 0.1182, 0.7874, 0.4115], ["O", 0.9491, 0.0844, 0.8229], ["Hf", 0.5315, 0.3445, 0.5494], ["O", 0.6043, 0.034, 0.5407], ["Hf", 0.5952, 0.831, 0.6631], ["O", 0.939, 0.6564, 0.7356], ["O", 0.8545, 0.2101, 0.5518], ["Hf", 0.1377, 0.1839, 0.8024], ["Hf", 0.2212, 0.2691, 0.6579], ["Hf", 0.9865, 0.5493, 0.7965], ["O", 0.162, 0.0326, 0.7669], ["O", 0.4861, 0.1749, 0.5906], ["O", 0.9791, 0.3132, 0.461], ["O", 0.2442, 0.5294, 0.4272], ["O", 0.5843, 0.9296, 0.7941], ["O", 0.7588, 0.3433, 0.4337], ["O", 0.8411, 0.4895, 0.3092], ["O", 0.8509, 0.5422, 0.8458], ["O", 0.4104, 0.6357, 0.8078], ["O", 0.1849, 0.6825, 0.757], ["O", 0.7403, 0.8005, 0.5002], ["Hf", 0.5575, 0.4587, 0.6845], ["Hf", 0.8617, 0.3831, 0.3626], ["O", 0.6803, 0.2765, 0.8789], ["O", 0.5361, 0.1152, 0.4629], ["O", 0.4905, 0.821, 0.4685], ["O", 0.0444, 0.8567, 0.3606], ["O", 0.8062, 0.1528, 0.7482], ["O", 0.5657, 0.2132, 0.7857], ["Hf", 0.7958, 0.7456, 0.7191], ["O", 0.9859, 0.0443, 0.5466], ["O", 0.1562, 0.4584, 0.5354], ["O", 0.9437, 0.7283, 0.4653], ["O", 0.5922, 0.6594, 0.6944], ["O", 0.1218, 0.1495, 0.3715], ["O", 0.226, 0.312, 0.5794], ["Hf", 0.0929, 0.527, 0.4736], ["O", 0.2993, 0.9103, 0.5657], ["O", 0.8291, 0.2913, 0.656], ["O", 0.6477, 0.3377, 0.6719], ["Hf", 0.1329, 0.3237, 0.4022], ["O", 0.3425, 0.9082, 0.4226], ["O", 0.2061, 0.7295, 0.4909], ["O", 0.725, 0.0505, 0.4315], ["O", 0.3333, 0.3671, 0.3959], ["Hf", 0.9779, 0.9579, 0.6207], ["O", 0.1461, 0.2279, 0.4704], ["O", 0.8004, 0.3982, 0.757], ["O", 0.9003, 0.948, 0.4274], ["O", 0.0321, 0.4582, 0.7157], ["O", 0.391, 0.147, 0.373], ["O", 0.4841, 0.4487, 0.6084], ["O", 0.7839, 0.7958, 0.7932], ["O", 0.768, 0.9167, 0.71], ["O", 0.5587, 0.4722, 0.8697], ["Hf", 0.4209, 0.931, 0.5011], ["Hf", 0.9625, 0.9712, 0.3434], ["Hf", 0.6552, 0.1918, 0.7205], ["O", 0.2544, 0.4738, 0.6589], ["H", 0.8736, 0.5772, 0.2941], ["H", 0.9597, 0.2136, 0.3145], ["H", 0.947, 0.9629, 0.2362], ["H", 0.6567, 0.9619, 0.204], ["H", 0.0024, 0.7572, 0.8444], ["H", 0.1673, 0.4116, 0.8442], ["H", 0.9859, 0.3892, 0.8708], ["H", 0.6315, 0.1823, 0.87]]}, "definitions": "The barrier for holes is the channel's valence edge less the insulator's, and that for electrons is the insulator's conduction edge less the channel's. By our own rule, the glass's valence edge passes over one filled level for every 20 anions, which in oxides usually puts it 0.2 to 0.7 eV under the highest, and with nitrogen can put it further. Its conduction edge passes over up to as many empty levels that are spread over fewer than ten atoms.", "run_times": ["r²SCAN and HSE06 on the channel in our DFT code, 2 runs (3 to 12 atoms): 10 to 58 s each on 16 vCPUs (AMD EPYC).", "melt, quench and vibrations of the glass with PET-MAD, 6 runs (99 atoms): 858 to 1,550 s each on 4 vCPUs (AMD EPYC, Intel Xeon).", "r²SCAN relaxation of the glass in our DFT code, 6 runs (99 atoms): 121 to 575 s each on 16 vCPUs (AMD EPYC, Intel Xeon).", "levels of the glass in our DFT code, once with HSE06 and twice with dielectric-dependent PBE0, 6 runs (99 atoms): 457 to 883 s each on 16 vCPUs (AMD EPYC, Intel Xeon).", "melt and quench of the film with PET-MAD, 16 runs (129 atoms): 1,407 to 2,046 s each on 4 vCPUs (AMD EPYC, Intel Xeon).", "relaxation of the sheet on the film with PET-MAD and D3, 16 runs (165 atoms): 597 to 823 s each on 4 vCPUs (AMD EPYC).", "r²SCAN+rVV10 relaxation of the stack in our DFT code, 16 runs (165 atoms): 107 to 408 s each on 16 vCPUs (AMD EPYC, Intel Xeon)."]}